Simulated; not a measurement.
{"formula": "Tl5AsTe", "space_group": "P2_1/m", "property": "relaxed structure and formation energy", "method": {"name": "r²SCAN+rVV10", "program": "our DFT code"}, "notes": ["A learned potential took the relaxation's first steps, and DFT finished it. No distortion of lower symmetry was looked for, except any that an order of spins or orbitals brings, so the crystal may be unstable against one.", "The values with spin–orbit coupling rest on a further run, with no atom moved. All the others leave it out. In our tests on six compounds, our DFT code and VASP differed by 0.01 eV per atom on average in the coupling's effect on the formation energy.", "The hull is built from a list of measured and predicted phases of these elements, in the same method. Most of those were relaxed by a learned potential and then loosely by DFT, which in a few left the potential's cell as it was.", "Without spin–orbit coupling, which lowers free atoms of Tl, Pb, Bi and Po, the cohesive energy is too high.", "The states at the Fermi level are averaged over about 0.1 eV.", "A label such as Tl1 counts that element's sites, in the structure's order.", "The formation energy is relative to hcp Tl, grey As and trigonal Te.", "Our list of phases has no other structure of this formula, so none was compared."], "values": {"formation_energy_eV_per_atom": -0.121, "energy_above_hull_meV_per_atom": 38, "cohesive_energy_eV_per_atom": 2.6, "band_gap_eV": 0.0, "states_at_fermi_level_per_eV_per_atom": 0.17, "unenhanced_sommerfeld_coefficient_mJ_per_K2_per_mol_of_atoms": 0.39, "density_g_per_cm3": 9.07, "volume_Å3_per_atom": 32.02, "magnetic_order": "none", "formation_energy_with_spin_orbit_eV_per_atom": -0.074, "band_gap_with_spin_orbit_eV": 0.0, "states_at_fermi_level_with_spin_orbit_per_eV_per_atom": 0.21, "dimensions_of_bonding": 3, "is_polar": false, "nearest_neighbours_Å": {"Tl–As": 2.92, "Tl–Te": 3.16}, "neighbours": {"Tl1": "1 As at 3.19 Å, 6 Tl at 3.29 to 3.74 Å and 2 Te at 3.33 Å", "Tl2": "2 As at 3.01 Å (97° apart) and 7 Tl (2 at 3.46, 3 at 3.66 and 2 at 3.74 Å)", "Tl3": "1 As at 2.92 Å, 2 Te at 3.26 Å and 3 Tl (1 at 3.57 and 2 at 3.78 Å)", "Tl4": "3 As (2 at 2.96 and 1 at 3.06 Å) and 6 Tl at 3.29 to 3.72 Å", "Tl5": "3 Te (1 at 3.16 and 2 at 3.26 Å) and 6 Tl at 3.57 to 3.78 Å", "As": "7 Tl at 2.92 to 3.19 Å", "Te": "7 Tl (1 at 3.16, 4 at 3.26 and 2 at 3.33 Å)"}, "lowest_mixture_of_other_formulas": [{"formula": "Tl2As", "space_group": "C2/m", "share_of_atoms": 0.429, "formation_energy_eV_per_atom": -0.029, "structure_is_by_analogy": true}, {"formula": "Tl2Te", "space_group": "C2/c", "share_of_atoms": 0.429, "formation_energy_eV_per_atom": -0.342, "structure_is_from": "the Materials Project"}, {"formula": "Tl", "share_of_atoms": 0.143}], "energy_above_that_mixture_meV_per_atom": 38}, "structure": {"cell": {"a": 8.135, "b": 4.504, "c": 12.235, "beta": 89.83}, "sites": [["Tl", "2e", 0.0616, 0.25, 0.1475], ["Tl", "2e", 0.3031, 0.25, 0.8204], ["Tl", "2e", 0.3816, 0.25, 0.3903], ["Tl", "2e", 0.6966, 0.25, 0.9653], ["Tl", "2e", 0.8198, 0.25, 0.4008], ["As", "2e", 0.4534, 0.25, 0.1563], ["Te", "2e", 0.9011, 0.25, 0.6531]], "relaxed_in": "r²SCAN+rVV10", "before_relaxation": {"source": "a calculated one from the Alexandria database", "space_group": "P2_1/m", "cell": {"a": 8.272, "b": 4.581, "c": 12.731, "beta": 90.93}, "sites": [["Tl", "2e", 0.0616, 0.25, 0.154], ["Tl", "2e", 0.3247, 0.25, 0.8103], ["Tl", "2e", 0.3794, 0.25, 0.3828], ["Tl", "2e", 0.6993, 0.25, 0.9766], ["Tl", "2e", 0.823, 0.25, 0.405], ["As", "2e", 0.4403, 0.25, 0.1509], ["Te", "2e", 0.9041, 0.25, 0.6538]]}}, "notes_on_the_results": {"notes": ["Through its 0 to 3 As and 0 to 3 Te, each Tl shares a face with 0 to 1 Tl, edges with 1 to 4 Tl, and corners with 10 to 13 Tl (Tl–As/Te–Tl 65 to 159°).", "No moments survive from a start with parallel spins.", "It has no gap, as the valence and conduction bands overlap, by at least 0.35 eV.", "With spin–orbit coupling it has no gap, as the valence and conduction bands overlap by at least 0.38 eV. Without it there is none, as they overlap by at least 0.35 eV. The two overlaps come from different k-points, so a change in them needn't all be the coupling's."], "on_the_method": {"known_error": "On compounds with a large volume per atom in our tests, it missed measured formation enthalpies by 0.06 eV per atom and volumes by 1.7% on average. Its competing phases and elements may have used any of our builds. Put on one zero, their energies agreed within 0.13 meV per atom in nine of ten, but about one magnetic run in fifty ended in another state."}}, "run_times": {"relaxation_and_ground_state": ["The learned potential PET-MAD, first guess at the structure, which DFT may not use (14 atoms): 19 s on 4 vCPUs (AMD EPYC).", "Our DFT code, r²SCAN+rVV10 single point (14 atoms, 24 k-points, spin-polarised): 25 s on 4 vCPUs (Intel Xeon).", "Our DFT code, r²SCAN+rVV10 single point, 2 runs (14 atoms, 72 k-points, light settings): 8 s and 13 s (spin-polarised) on 16 vCPUs (Intel Xeon).", "Our DFT code, r²SCAN+rVV10 relaxation, 3 runs (14 atoms): from 34 s (192 k-points, 2 steps) to 69 s (96 k-points, 10 steps) on 16 vCPUs (Intel Xeon), summing to 2.3 min.", "Our DFT code, r²SCAN+rVV10 single point with band energies, 3 runs (14 atoms, 120 k-points): from 15 s (bands at 9 k-points) to 27 s (bands at 167 k-points) on 16 vCPUs (Intel Xeon), summing to 66 s.", "Our DFT code, r²SCAN+rVV10 single point with density of states (14 atoms, 48 k-points, 384-point k-mesh for the density of states): 28 s on 16 vCPUs (Intel Xeon).", "Our DFT code, r²SCAN+rVV10+SOC single point with density of states (14 atoms, 48 k-points, 384-point k-mesh for the density of states): 63 s on 16 vCPUs (Intel Xeon).", "Our DFT code, r²SCAN+rVV10+SOC single point with band energies (14 atoms, 48 k-points, bands at 13 k-points): 37 s on 16 vCPUs (Intel Xeon).", "Together these used 98 vCPU-minutes."]}}